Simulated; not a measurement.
{"formula": "TiIrCuGa", "space_group": "F-43m", "property": "optical response and colour of a metal", "method": {"name": "r²SCAN", "program": "dft", "known_error": "In our tests on 21 metals, its reflectance near 633 nm missed the measured one by 4 percentage points in the median, but by 19 to 28 in copper, TiN and AuAl₂, and in an earlier test by 38 in VN."}, "notes": ["The spectrum is that of independent particles, without local fields or spin–orbit coupling. The free electrons' damping isn't calculated, but taken as 0.1 eV. The transitions between bands are smeared by 0.1 eV, and their lifetimes, which would smooth peaks and dips, are left out.", "A reflectance is a flat surface's at normal incidence, and the colour is that of its mirror reflection in daylight. They and ε are means over polarisations. The film is free-standing and has that mean ε, and the sunlight is AM1.5G. The sphere is far smaller than the wavelength, and a value for a range is a mean over photon energy. The dip is the lowest clear local minimum from 390 to 750 nm, and its place is only rough.", "r²SCAN puts the filled d bands of Cu too high, so any transitions from them begin too low, in a true metal by some tenths of an eV.", "The lowest plasmon is taken as the first energy at which ε₁ rises through zero with an ε₂ under 2, or under 5 if that zero is sharp. The strongest peak of energy loss can lie far higher. Over 8 eV ε₁ often grazes zero, so the plasmon can be many eV wide, and another zero could have counted. Its energy hasn't been tested against measurement."], "values": {"unscreened_plasma_energy_of_free_electrons_eV": 4.01, "lowest_plasmon_eV": 15.97, "interband_onset_eV": null, "reflectance_percent": {"450 nm": 46, "550 nm": 51, "633 nm": 57, "650 nm": 58}, "permittivity_at_633_nm": {"ε1": 5.0, "ε2": 29}, "dip_in_reflectance": {"wavelength_nm": 400, "reflectance_percent": 42}, "interband_ε2": {"0.5 eV": 25, "0.75 eV": 11, "1 eV": 8.8, "1.25 eV": 6.8, "1.5 eV": 12, "2 eV": 26, "3 eV": 15, "5 eV": 10}, "colour_CIELAB": {"L*": 77, "a*": 2, "b*": 6, "C*": 6}, "sunlight_absorbed_by_an_opaque_piece_percent": 50, "daylight_through_a_10_nm_film_percent": 21, "absorption_of_a_small_sphere_in_water_um2_per_um3": {"400 to 700 nm": 11, "700 to 1350 nm": 3.8}, "mean_interband_ε2_from_800_to_2500_nm": 11}, "structure": {"cell": {"a": 6.067}, "sites": [["Ti", "4a", 0, 0, 0], ["Ir", "4c", 0.25, 0.25, 0.25], ["Cu", "4d", 0.75, 0.75, 0.75], ["Ga", "4b", 0.5, 0.5, 0.5]], "relaxed_in": "r²SCAN", "starting_structure": "a calculated one from the Open Quantum Materials Database"}, "ground_state": {"method": "r²SCAN", "program": "dft", "energy_above_hull_meV_per_atom": 89, "magnetic_order": "none"}, "notes_on_the_results": {"notes": ["The mean ε₁ first rises through zero at 0.93 eV, but with an ε₂ of 11 that is too damped to count as a plasmon. The lowest zero that is sharp, or has little loss, is the plasmon at 15.97 eV.", "Up to 8 eV, the mean ε₂ of the transitions between bands has local peaks of 33 at 1.8 eV and 22 at 4.2 eV. It is already over 1 at 0.3 eV, the lowest energy that is looked at, so no onset is given. A clear window, in which it stays under 1 just above the plasmon, is looked for only where the plasmon lies under 5 eV.", "Between 0.5 and 5 eV, a small sphere of it in water absorbs with its most prominent peak at 4.85 eV, where its cross-section for each volume is 53 μm² per μm³ and ε is −2.6 + 9.8i. The sphere's plasmon needs ε₁ near −3.5 and a small ε₂."]}, "run_times": {"this_property": ["r²SCAN single point with independent-particle optics (4 atoms, 1,024 k-points, 60 bands, k·p interpolation between the k-points): 46 s on 4 vCPUs (Intel Xeon)."]}}